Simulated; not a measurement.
{"formula": "Cs3Sc3ZrS8", "space_group": "R-3m", "property": "electric field gradients and quadrupole couplings", "method": {"name": "r²SCAN+rVV10", "program": "dft", "known_error": "In our tests on 74 crystals, 83 quadrupole couplings of various elements lay typically 10% from the measured ones, and within 25% four times in five, though small ones can be far off."}, "notes": ["The gradients are for atoms at rest. Vzz is the tensor's principal value of largest size. A coupling is the size of eQVzz/h, for the isotope's tabulated quadrupole moment Q (Stone, IAEA, INDC(NDS)-0833, 2021). A site's number counts its element's sites in the structure's order.", "The remaining notes are on the crystal's structure and ground state.", "The gap in r²SCAN+rVV10 is typically 20 to 30% too narrow, by our tests."], "values": {"sites": {"Cs": {"Vzz_1e21_V_per_m2": -18.1, "asymmetry": 0.49, "isotope": "133Cs", "quadrupole_coupling_size_MHz": 1.5, "highest_NQR_line_MHz": 0.314}, "Sc": {"Vzz_1e21_V_per_m2": -0.65, "asymmetry": 0.44, "Vzz_axis": "at 12° to its shortest bond (to S)", "isotope": "45Sc", "quadrupole_coupling_size_MHz": 3.47, "highest_NQR_line_MHz": 0.728}, "Zr": {"Vzz_1e21_V_per_m2": 1.44, "asymmetry": 0.0, "isotope": "91Zr", "quadrupole_coupling_size_MHz": 6.13, "highest_NQR_line_MHz": 1.84}, "S1": {"Vzz_1e21_V_per_m2": -0.25, "asymmetry": 0.0, "isotope": "33S", "quadrupole_coupling_size_MHz": 0.413, "highest_NQR_line_MHz": 0.207}, "S2": {"Vzz_1e21_V_per_m2": 0.63, "asymmetry": 0.72, "isotope": "33S", "quadrupole_coupling_size_MHz": 1.06, "highest_NQR_line_MHz": 0.576}}}, "structure": {"cell": {"a": 7.566, "c": 24.239}, "sites": [["Cs", "9d", 0.5, 0, 0.5], ["Sc", "9e", 0.5, 0, 0], ["Zr", "3a", 0, 0, 0], ["S", "6c", 0, 0, 0.2759], ["S", "18h", 0.1657, 0.8343, 0.0581]], "relaxed_in": "r²SCAN+rVV10", "starting_structure": "a calculated one from the Alexandria database"}, "ground_state": {"method": "r²SCAN+rVV10", "program": "dft", "energy_above_hull_meV_per_atom": 10, "magnetic_order": "none"}, "run_times": {"this_property": ["r²SCAN+rVV10 single point with electric field gradients (15 atoms, 100 k-points): 25 s on 4 vCPUs (Intel Xeon)."]}}